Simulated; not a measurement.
{"material": "amorphous SiO₂/largely crystalline HfO₂ with an oxide layer of 50% Ce and 50% Nb", "family": "dipole layers between amorphous silica and largely crystalline hafnia", "design": {"dopant": "Nb", "codopant": "Ce", "share": 50}, "added_cations_1e14_per_cm2": {"Ce": 3.63, "Nb": 3.63}, "method": "Learned potentials made this structure. NEP89 quenched the two films, and PET-MAD relaxed them, and then, with every mass set to 25 u, melted the middle of the stack at 5000 K, held it at 3200 K for 4.5 ps, cooled it to 1400 K in 9 ps and then to 100 K, and relaxed it. r²SCAN at 500 eV (PAW, Γ point, dipole correction) then relaxed it for up to 12 steps, towards 0.12 eV/Å. Atoms tagged 0 stayed where the potentials put them, and those tagged 2 moved as one body. The undoped stacks' and crystalline oxides' values were calculated beforehand in the DFT code, with the same PAW files. A threshold shift is the vacuum step of a blank, which is the same stack with a layer of HfO₂, less this stack's.", "check_against_measurements": "This method missed its check: for six elements, differences between mean shifts were 0.32 V off, where 0.25 was allowed and predicting no change gives 0.44. That supports a large change's direction, and not its size. The other quantities are unchecked. No measured shift was compared for Ce. No measured shift was compared for Nb.", "limits": "There is no silicon channel, gate metal or fixed charge, and the layer was put at the interface by hand. The potentials have no explicit long-range electrostatics. PET-MAD's energies favour large dipoles more than r²SCAN's do, so it probably exaggerates differences between layers. The slab's free faces can set its gap. The melt's height is fixed by an assumed volume for each oxide, which the added thickness mostly repeats.", "note": "This is one small glass. Its step scatters from glass to glass by 0.6 to 1.2 V, depending on the layer, so only the mean of many is a prediction. A state's shares are as the DFT code divides it among the atoms, and another division would give other shares.", "zero_of_the_shifts": "The blank only adds HfO₂ to HfO₂, which should shift nothing, yet its vacuum step lies 0.26 ± 0.05 V from that of the stack with no layer, for an unknown cause. So the zero of these shifts is unsure by about that much, and those from the blank were mostly more negative than the measured ones.", "threshold_shift_of_all_cells_V": {"mean": -0.477, "standard_error": 0.052, "cells": 123, "mean_from_the_stack_with_no_layer": -0.204}, "r2SCAN": {"vacuum_step_hafnia_less_silica_eV": -0.306, "slab_gap_eV": 1.216, "highest_filled_state_shares": {"O": 0.92, "Si": 0.0, "Hf": 0.02, "Nb": 0.02, "Ce": 0.03}, "lowest_empty_state_shares": {"O": 0.03, "Si": 0.0, "Hf": 0.0, "Nb": 0.0, "Ce": 0.96}, "threshold_shift_V": -0.701, "largest_force_left_eV_per_angstrom": 0.142, "dopants": {"Ce": {"effective_coordination_number": 4.18, "oxygen_bond_angstrom": 2.17, "share_of_its_oxygens_on_Si": 0.29, "share_of_its_oxygens_on_Hf": 0.35}, "Nb": {"effective_coordination_number": 4.47, "oxygen_bond_angstrom": 1.903, "share_of_its_oxygens_on_Si": 0.18, "share_of_its_oxygens_on_Hf": 0.47}}, "Si_O_Si_bridges": 43, "oxygens_on_one_Si": 10, "O_O_bonds": 0}, "structure_from_the_learned_potentials": {"cell_angstrom": [10.5, 10.5, 30.0], "elements": "O Si O Si O O O O O O Si O Si O O O O Si O Si O O O Si O O Si O O O O Si Si Si O O Si O Si O O O O O O O Si Si Si O Si O Si Si O Si O O O O Si O Si Si O O O O O O Si O O Hf O O Hf Hf Hf Hf O Hf O O Hf O Hf Hf Hf Hf O Hf O O O Hf O O Hf Hf O O O O O O O O O O O Hf Hf O O O O O Hf O Hf Hf O Hf Hf O O O Hf O O O O O O O Hf O O O O O O O O Nb Ce Nb Nb O O O O Ce Ce O Nb O O O O O O O O O O O Ce O", "tags": "01110011101001001010010001100110000011100011000111010000011110111111101121121222211212222111122112211222212212121121222121121112222112111112121111111111111111111111111111", "positions_angstrom": [[3.092, 1.121, 7.738], [1.474, 0.227, 13.049], [5.423, 5.684, 9.841], [6.317, 10.417, 10.589], [2.183, 6.984, 5.946], [3.866, 6.94, 7.987], [1.43, 2.174, 9.759], [10.027, 7.487, 10.576], [2.874, 0.07, 12.24], [9.058, 6.115, 8.656], [3.227, 9.816, 10.85], [5.565, 9.463, 7.579], [1.804, 0.98, 8.703], [0.47, 5.12, 10.089], [3.583, 2.873, 5.924], [0.832, 9.074, 6.585], [7.343, 3.923, 10.416], [8.568, 6.41, 7.145], [2.171, 10.201, 9.657], [7.041, 9.083, 8.141], [3.903, 4.361, 8.221], [10.354, 2.901, 18.904], [1.005, 6.893, 8.258], [4.42, 4.039, 6.706], [9.868, 6.897, 6.256], [1.664, 0.954, 14.465], [7.084, 0.359, 13.556], [9.535, 0.22, 5.577], [8.294, 2.97, 8.206], [6.159, 10.261, 14.761], [4.708, 10.31, 10.395], [8.001, 0.454, 6.11], [0.483, 0.132, 6.312], [3.167, 1.306, 6.132], [6.786, 10.088, 5.372], [8.024, 4.979, 6.523], [0.578, 5.098, 11.706], [6.742, 5.045, 17.29], [6.56, 5.28, 10.906], [7.524, 7.674, 7.387], [7.779, 2.079, 5.931], [0.487, 0.898, 7.758], [6.995, 9.181, 9.743], [9.567, 5.515, 12.255], [7.997, 10.326, 7.639], [5.934, 3.531, 6.913], [3.774, 6.914, 6.343], [7.957, 2.586, 9.748], [0.422, 2.246, 11.024], [3.071, 8.238, 11.163], [7.532, 3.424, 6.855], [4.135, 6.428, 12.81], [3.947, 5.738, 9.094], [5.308, 9.598, 5.982], [4.627, 8.132, 5.631], [0.841, 7.464, 6.734], [4.285, 0.281, 5.565], [9.345, 2.364, 10.587], [6.65, 10.186, 12.134], [0.481, 0.978, 11.993], [6.504, 8.972, 15.724], [4.343, 5.45, 5.878], [10.44, 6.455, 9.375], [3.009, 6.719, 11.737], [6.95, 1.329, 10.011], [1.575, 6.179, 12.345], [0.77, 3.522, 11.996], [2.976, 5.84, 10.342], [8.711, 7.929, 12.885], [1.712, 0.873, 5.5], [8.916, 6.952, 11.662], [10.366, 10.144, 15.82], [3.676, 3.145, 22.622], [6.328, 8.419, 19.136], [5.146, 2.976, 19.173], [8.876, 8.391, 24.576], [1.163, 8.414, 19.395], [10.173, 3.14, 24.204], [2.262, 8.393, 23.104], [4.925, 3.141, 24.206], [6.397, 10.141, 22.814], [9.621, 8.796, 17.312], [0.776, 9.274, 13.356], [8.925, 6.64, 22.618], [9.026, 10.148, 20.466], [8.876, 1.393, 24.576], [10.173, 6.64, 24.204], [10.174, 10.14, 24.205], [7.51, 1.39, 23.101], [0.718, 4.749, 18.495], [4.118, 0.771, 16.975], [3.638, 3.365, 20.466], [2.121, 6.58, 19.079], [8.925, 10.139, 22.619], [3.627, 8.393, 24.58], [6.442, 4.726, 19.285], [3.4, 8.023, 15.94], [3.627, 4.897, 24.58], [2.261, 4.894, 23.105], [3.676, 6.604, 20.464], [8.646, 0.051, 13.834], [0.817, 4.891, 24.626], [3.627, 1.394, 24.579], [8.876, 4.892, 24.577], [1.148, 6.642, 22.815], [2.491, 8.395, 20.989], [8.927, 3.141, 22.618], [6.07, 8.39, 24.624], [10.135, 5.078, 20.203], [6.398, 3.14, 22.816], [8.059, 9.516, 18.65], [4.924, 10.14, 24.205], [1.226, 1.447, 19.253], [7.66, 8.516, 20.962], [6.069, 1.39, 24.627], [9.918, 2.827, 14.417], [1.147, 3.141, 22.817], [1.148, 10.143, 22.816], [7.511, 4.89, 23.101], [7.849, 1.358, 20.901], [2.26, 1.392, 23.105], [8.971, 6.736, 20.441], [9.642, 4.626, 17.155], [7.51, 8.391, 23.101], [3.843, 10.02, 20.554], [2.491, 4.944, 21.064], [5.494, 10.451, 19.564], [3.676, 10.142, 22.621], [4.924, 6.64, 24.204], [6.397, 6.64, 22.814], [3.676, 6.644, 22.62], [7.724, 4.758, 20.945], [5.867, 9.093, 17.197], [0.818, 8.391, 24.628], [4.252, 5.373, 16.051], [2.799, 1.427, 20.853], [9.046, 3.026, 20.442], [4.945, 5.036, 20.611], [10.224, 8.408, 20.839], [0.818, 1.39, 24.628], [7.311, 6.654, 19.232], [6.069, 4.89, 24.626], [4.943, 8.257, 20.634], [4.601, 6.82, 18.526], [2.517, 10.097, 19.029], [3.222, 6.566, 17.069], [6.073, 1.303, 17.909], [9.651, 8.862, 14.28], [10.453, 1.548, 15.762], [10.4, 1.306, 20.781], [10.437, 10.143, 18.846], [2.254, 3.328, 19.018], [6.934, 1.955, 13.35], [2.639, 10.088, 16.464], [5.487, 5.774, 14.413], [1.738, 5.476, 16.87], [8.02, 3.861, 16.693], [1.287, 1.538, 17.105], [8.976, 1.913, 16.749], [6.16, 7.634, 14.887], [9.95, 7.271, 18.619], [6.527, 2.474, 16.401], [6.361, 4.87, 12.463], [10.079, 7.619, 15.502], [1.28, 8.556, 17.346], [7.753, 3.216, 18.797], [8.115, 8.962, 15.897], [7.638, 4.528, 14.861], [8.335, 3.483, 13.173], [7.554, 6.565, 10.92]]}, "structure_after_r2SCAN": {"cell_angstrom": [10.5, 10.5, 30.0], "elements": "O Si O Si O O O O O O Si O Si O O O O Si O Si O O O Si O O Si O O O O Si Si Si O O Si O Si O O O O O O O Si Si Si O Si O Si Si O Si O O O O Si O Si Si O O O O O O Si O O Hf O O Hf Hf Hf Hf O Hf O O Hf O Hf Hf Hf Hf O Hf O O O Hf O O Hf Hf O O O O O O O O O O O Hf Hf O O O O O Hf O Hf Hf O Hf Hf O O O Hf O O O O O O O Hf O O O O O O O O Nb Ce Nb Nb O O O O Ce Ce O Nb O O O O O O O O O O O Ce O", "tags": "01110011101001001010010001100110000011100011000111010000011110111111101121121222211212222111122112211222212212121121222121121112222112111112121111111111111111111111111111", "positions_angstrom": [[3.092, 1.121, 7.738], [1.481, 0.357, 13.072], [5.447, 5.723, 9.799], [6.204, 10.478, 10.516], [2.183, 6.984, 5.946], [3.866, 6.94, 7.987], [1.443, 2.203, 9.719], [10.022, 7.508, 10.585], [2.861, 0.083, 12.245], [9.058, 6.115, 8.656], [3.182, 9.854, 10.824], [5.565, 9.463, 7.579], [1.804, 0.98, 8.703], [0.486, 5.157, 10.084], [3.583, 2.873, 5.924], [0.832, 9.074, 6.585], [7.339, 3.954, 10.435], [8.568, 6.41, 7.145], [2.086, 10.199, 9.66], [7.041, 9.083, 8.141], [3.903, 4.361, 8.221], [10.105, 3.581, 18.866], [1.005, 6.893, 8.258], [4.42, 4.039, 6.706], [9.868, 6.897, 6.256], [1.706, 1.16, 14.454], [6.768, 0.497, 13.464], [9.535, 0.22, 5.577], [8.294, 2.97, 8.206], [5.848, 10.486, 14.709], [4.604, 10.39, 10.233], [8.001, 0.454, 6.11], [0.483, 0.132, 6.312], [3.167, 1.306, 6.132], [6.786, 10.088, 5.372], [8.024, 4.979, 6.523], [0.631, 5.118, 11.7], [6.437, 5.692, 17.098], [6.553, 5.324, 10.894], [7.524, 7.674, 7.387], [7.779, 2.079, 5.931], [0.487, 0.898, 7.758], [6.944, 9.223, 9.742], [9.602, 5.49, 12.239], [7.997, 10.326, 7.639], [5.934, 3.531, 6.913], [3.774, 6.914, 6.343], [7.973, 2.623, 9.763], [0.462, 2.321, 11.006], [3.063, 8.273, 11.113], [7.532, 3.424, 6.855], [4.176, 6.537, 12.772], [3.947, 5.738, 9.094], [5.308, 9.598, 5.982], [4.627, 8.132, 5.631], [0.841, 7.464, 6.734], [4.285, 0.281, 5.565], [9.37, 2.458, 10.6], [6.307, 10.267, 12.089], [0.506, 1.053, 11.971], [6.226, 9.263, 15.746], [4.343, 5.45, 5.878], [10.433, 6.478, 9.38], [3.019, 6.773, 11.721], [6.952, 1.368, 10.007], [1.593, 6.234, 12.344], [0.972, 3.572, 11.921], [3.002, 5.845, 10.356], [8.77, 7.899, 12.958], [1.712, 0.873, 5.5], [8.954, 6.951, 11.706], [9.884, 10.801, 15.634], [3.387, 3.853, 22.574], [6.216, 9.242, 19.144], [4.902, 3.699, 19.145], [8.587, 9.099, 24.528], [0.915, 9.114, 19.34], [9.884, 3.848, 24.156], [1.973, 9.1, 23.055], [4.636, 3.848, 24.158], [6.108, 10.848, 22.766], [9.364, 9.531, 17.274], [0.68, 9.485, 13.459], [8.636, 7.348, 22.57], [8.836, 10.914, 20.459], [8.587, 2.101, 24.528], [9.884, 7.348, 24.156], [9.885, 10.847, 24.157], [7.221, 2.098, 23.052], [0.5, 5.404, 18.558], [4.11, 1.406, 17.015], [3.401, 4.029, 20.45], [1.874, 7.311, 18.941], [8.636, 10.847, 22.571], [3.338, 9.101, 24.532], [6.066, 5.505, 19.223], [3.148, 8.383, 16.199], [3.338, 5.605, 24.532], [1.972, 5.602, 23.056], [3.386, 7.189, 20.411], [8.32, 0.108, 13.606], [0.528, 5.599, 24.578], [3.338, 2.102, 24.531], [8.588, 5.6, 24.529], [0.859, 7.35, 22.767], [2.232, 9.062, 20.948], [8.638, 3.849, 22.57], [5.781, 9.098, 24.576], [9.874, 5.79, 20.218], [6.109, 3.848, 22.767], [7.796, 10.467, 18.573], [4.635, 10.848, 24.157], [0.989, 2.12, 19.207], [7.415, 9.252, 20.899], [5.78, 2.098, 24.579], [9.956, 2.968, 13.991], [0.858, 3.849, 22.769], [0.859, 10.85, 22.768], [7.222, 5.598, 23.053], [7.578, 2.098, 20.824], [1.971, 2.1, 23.057], [8.7, 7.437, 20.4], [9.363, 5.508, 17.302], [7.221, 9.099, 23.053], [3.597, 10.671, 20.517], [2.168, 5.6, 20.966], [5.279, 11.157, 19.616], [3.387, 10.85, 22.573], [4.635, 7.348, 24.156], [6.108, 7.348, 22.766], [3.387, 7.351, 22.572], [7.439, 5.495, 20.88], [5.557, 9.443, 17.207], [0.53, 9.099, 24.58], [3.948, 5.609, 15.778], [2.541, 2.093, 20.804], [8.768, 3.774, 20.409], [4.716, 5.667, 20.775], [9.983, 9.123, 20.818], [0.53, 2.098, 24.58], [7.037, 7.388, 19.149], [5.78, 5.597, 24.578], [4.608, 8.845, 20.291], [4.298, 6.641, 18.527], [2.326, 10.76, 18.986], [3.072, 6.75, 16.994], [5.959, 2.063, 18.0], [9.477, 9.157, 14.25], [10.45, 2.063, 15.623], [10.157, 2.05, 20.775], [10.211, 10.878, 18.872], [2.033, 3.962, 18.975], [6.667, 2.098, 13.267], [2.666, 10.614, 16.539], [5.489, 5.939, 14.429], [1.469, 5.866, 16.834], [7.878, 4.59, 16.731], [1.211, 2.009, 17.05], [9.097, 2.853, 16.514], [5.872, 7.886, 14.981], [9.662, 8.062, 18.614], [6.54, 3.036, 16.364], [6.285, 4.924, 12.443], [9.933, 8.169, 15.662], [0.966, 9.47, 17.276], [7.494, 3.985, 18.73], [7.828, 9.3, 15.921], [7.696, 4.95, 14.77], [8.138, 3.588, 13.187], [7.573, 6.586, 10.972]]}, "run_times": ["melt and quench of 2 cells with the learned potential PET-MAD, 64 runs (170 atoms): 2,594 to 6,460 s each on 4 vCPUs (AMD EPYC, Intel Xeon).", "r²SCAN relaxation, 128 runs (170 atoms): 470 to 13,228 s each on 16 vCPUs (AMD EPYC, Intel Xeon).", "HSE06 single point, 4 runs (170 atoms): 803 to 1,091 s each on 16 vCPUs (AMD EPYC)."]}